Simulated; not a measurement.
{"fragment": "H2", "formula": "H2", "covered_by": "(Cp)*, 4 in the cell, or 2.3 a nm²", "abbreviations": {"Cp": "cyclopentadienyl, C5H5"}, "face": "Mo(110)", "about": "Part of a network of reactions for the thermal atomic layer deposition of Mo on itself. The slab was cut from the crystal at rev-vdW-DF2's lattice (a = 3.149 Å), and is 6.7 Å thick, with its lowest 50% of atoms held. In rev-vdW-DF2's tests of this slab with Cl, CO and an adatom, a finer k-mesh than the energies' moved an energy of adsorption by up to 0.03 eV (1.5%), a wider cell (where the site was the same) by 0.02 eV (0.8%), and more held layers by 0.02 eV (0.9%), where the percentages are of those energies' mean size. ", "method": "Plane-wave PAW DFT in our DFT code. rev-vdW-DF2 made the structures and vibrations, from starts that learned potentials proposed, and r²SCAN+rVV10, optB88-vdW and RPBE are single points on those structures. optB88-vdW is close kin to rev-vdW-DF2, so their agreement shows little. RPBE has no dispersion, so it binds large fragments too weakly, to the slab and to each other. A star marks what is adsorbed. Energies are electronic, with no zero-point energy unless they say so. PET-MAD ran with D3 dispersion. The slab is Mo100, with its lowest 50 atoms held, in a cell of 1.75 nm² by 25 Å, with a dipole correction. Its k-mesh is 2×2 shifted for structures and 3×3 for energies, which are extrapolated from a Gaussian smearing of 0.2 eV. Each energy had a search for lower electronic states. rev-vdW-DF2's also tested for a magnet, and the other methods have spin only where it found one. In a bond or a structure the slab's atoms are marked (s) and the layer's (l), and z is from the slab's highest atom under the layer alone. Atoms count as bonded within 1.22 times the sum of their covalent radii plus 0.1 Å, and hollows of different stacking aren't told apart. Wavenumbers are with the slab held still, so by the reduced mass the stretch of a bond to one of its atoms is too low, by up to about half where that atom is much the lighter. The layer is held still too, so the stretch of a heavy atom's bond to one of its light atoms can be several times too low. The layer's copies are spectators, and whatever the equation names is added to them. Every structure has that same count, which stay whole on the slab but are arranged anew, and its energy is taken against the layer alone, as its own search arranged it, which needn't be the lowest way. What is added can squeeze the spectators into the rest of a small cell, which can cost more than on a wide face at this coverage. Only a metal atom that is added, bare or in a complex, may bond to spectators, and not if one of its ligands is their like. Any other bond to one counts as another species, and so as another step. Whether such a layer would form, or last at a process's temperature, isn't tested here.", "the_layer_alone_in_rev-vdW-DF2": {"copies_by_their_bonds": {"C to 1 Mo; C to 2 Mo (×4)": 4}}, "known_errors": ["Against 9 binding energies of H, O and small molecules on Ru, Rh and Ir, derived from measurements, the mean absolute error was 0.33 eV (29% of the mean size) in rev-vdW-DF2, 0.49 (43%) in r²SCAN+rVV10, 0.33 (29%) in optB88-vdW and 0.29 (25%) in RPBE. In rev-vdW-DF2, all of them were too strong. RPBE's error is mostly that of NH₃ and two alkanes, which it binds too weakly or not at all. In rev-vdW-DF2, 7 differences between them of over 0.2 eV (0.61 on average) were 25% off, and 100% had the right sign. So rev-vdW-DF2 missed our pass mark (0.2 eV and 25%, with differences under 50% off and 85% right in sign). Trends between faces are barely tested. No measured case had a halogen, a precursor or a large ligand, or was on Mo or a compound.", "That check is of clean faces. Among spectators only two values were checked, water's binding among O on Ru and CO's barrier to burning among O on Rh (with 0.44 of a layer, against the measured 0.5), and the mean absolute error was 0.18 eV (20% of the mean size) in rev-vdW-DF2, 0.33 (37%) in r²SCAN+rVV10, 0.18 (21%) in optB88-vdW and 0.27 (30%) in RPBE. These are too few for a pass.", "A lower arrangement may exist. A fragment that is no step's reactant has seldom had such a start.", "Of 161 random states and tops on covered faces, a search twice as long from another seed found one lower by over 0.1 eV for 29 (18%), by 1.12 eV at most, and only a higher one for 25. It found one for 1 of the 2 that had none.", "In 14 random cases with no spin in the narrower cells, VASP's r²SCAN+rVV10 gave the saddles' heights over their two ends within 0.008 eV of this program's on average (1.0% of their mean size), and 0.04 eV at worst."], "search": "The learned potential PET-MAD relaxed 56 starts, and then 32 changes to the lowest. The starts brought the free molecule down onto the layer or into a hole in it, or took its poses from the clean face, so a lower form may lie behind a barrier. Some were set aside, as it broke up (1 start). Another learned potential relaxed the lowest again. DFT relaxed 5 of the proposed structures.", "reaction": "H2(g) → H2*", "its_energy_eV": {"covered": {"rev-vdW-DF2": -0.45, "r²SCAN+rVV10": -0.52, "optB88-vdW": -0.43, "RPBE": -0.08, "range": "0.44 eV, 119% of their mean size (0.09 eV without RPBE)", "signs": "agree"}}, "entrance": "PET-MAD pressed the molecule through the layer onto the slab and lifted it off in several ways, and DFT relaxed only the highest point of the lowest one or two, with the height of its centre held and springs that keep its bonds from stretching far, which can raise it. A point whose layer then moved by over 0.8 Å is passed over, so the easiest way in may be lower. It lay 4.6 Å from the slab, and at -0.05 eV against the free molecule in rev-vdW-DF2. So no clear barrier over the gas was seen, but the potential may hide one further in.", "in_rev-vdW-DF2": {"bonded": "H to 1 Mo (×2)", "bonds_to_the_slab_Å": {"H1–Mo(s)": [1.89], "H2–Mo(s)": [1.9]}, "own_bonds_Å": {"H1–H2": 0.89}, "bader_charge_e": -0.2, "bader_charges_e": {"H1": -0.11, "H2": -0.09}, "work_function_eV": {"the_layer_alone": 3.47, "with_it": 3.56}, "wavenumbers_cm-1": "229 290 408 827 1513 2385", "to_the_nearest_spectators_Å": ["H1–H(l) 2.25", "H1–H(l) 2.38", "H1–H(l) 2.93"], "structure_Å": "H1 0.00 0.00 1.79; H2 -0.83 0.30 1.73; Mo(s) -0.27 0.10 -0.08; H(l) 1.34 -1.68 2.45; H(l) 1.02 1.95 2.70; H(l) -1.39 -2.40 2.73"}, "notes": ["So that value says nothing of the layer's effect, and isn't given."], "doubts": ["Some of these results are doubtful; see the notes after them."], "notes_on_the_results": {"doubts": ["In rev-vdW-DF2 2 of 5 starts of H2* didn't stay as they were. The lowest of those became 2 H*, 0.84 eV below the given state, which may be short-lived."]}, "run_times": ["a search for a fragment's layers with the learned potential PET-MAD (190 atoms): 2,971 s on 16 vCPUs (AMD EPYC).", "anneals by molecular dynamics, and relaxations with a learned potential, and not DFT (140 atoms): 164 s on one shared H100.", "relaxations with a learned potential, and not DFT, 2 runs (140 to 142 atoms): 1 s each on one shared H100.", "rev-vdW-DF2 relaxation of a slab in our DFT code, 9 runs (140 to 142 atoms): 162 to 1,013 s each on 16 vCPUs (AMD EPYC, Intel Xeon).", "rev-vdW-DF2 single point on a slab in our DFT code, with a search for lower electronic states, 4 runs (140 to 142 atoms): 88 to 1,286 s each on 16 vCPUs (AMD EPYC, Intel Xeon).", "a search for a fragment's poses with the learned potential PET-MAD (102 atoms): 205 s on 16 vCPUs (AMD EPYC).", "a search for a fragment's poses among spectators with the learned potential PET-MAD (142 atoms): 666 s on 16 vCPUs (AMD EPYC).", "r²SCAN+rVV10 single point on a slab in our DFT code, with a search for lower electronic states, 3 runs (140 to 142 atoms): 287 to 985 s each on 16 vCPUs (AMD EPYC, Intel Xeon).", "optB88-vdW single point on a slab in our DFT code, with a search for lower electronic states, 3 runs (140 to 142 atoms): 108 to 122 s each on 16 vCPUs (AMD EPYC).", "RPBE single point on a slab in our DFT code, with a search for lower electronic states, 3 runs (140 to 142 atoms): 78 to 146 s each on 16 vCPUs (AMD EPYC).", "rev-vdW-DF2 force constants of an adsorbate by finite differences in our DFT code (142 atoms): 373 s on 16 vCPUs (AMD EPYC).", "rev-vdW-DF2 relaxation with a molecule's height held in our DFT code, with the learned potential PET-MAD choosing the steps, 2 runs (142 atoms): 184 to 207 s each on 16 vCPUs (AMD EPYC)."]}